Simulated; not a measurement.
{"step": "N2H4* → 2 NH2*", "covered_by": "CH3*, 6 in the cell, or 5.9 a nm²", "face": "Ru(0001)", "about": "Part of a network of reactions for the thermal atomic layer deposition of Ru on itself. The slab was cut from the crystal at rev-vdW-DF2's lattice (a = 2.711, c = 4.276 Å), and is 6.4 Å thick, with its lowest 50% of atoms held. In rev-vdW-DF2's tests of this slab with Cl, CO and an adatom, a finer k-mesh than the energies' moved an energy of adsorption by up to 0.01 eV (0.5%), a wider cell (where the site was the same) by 0.01 eV (0.6%), and more held layers by 0.07 eV (3.3%), where the percentages are of those energies' mean size.", "method": "Plane-wave PAW DFT in our DFT code. rev-vdW-DF2 made the structures and vibrations, from starts that learned potentials proposed, and r²SCAN+rVV10, optB88-vdW and RPBE are single points on those structures. optB88-vdW is close kin to rev-vdW-DF2, so their agreement shows little. RPBE has no dispersion, so it binds large fragments too weakly, to the slab and to each other. A star marks what is adsorbed. Energies are electronic, with no zero-point energy unless they say so. PET-MAD ran with D3 dispersion. The slab is Ru64, with its lowest 32 atoms held, in a cell of 1.02 nm² by 22.5 Å, with a dipole correction. Its k-mesh is 2×2 shifted for structures and 3×3 shifted for energies, which are extrapolated from a Gaussian smearing of 0.2 eV. Each energy had a search for lower electronic states. rev-vdW-DF2's also tested for a magnet, and the other methods have spin only where it found one. In a bond or a structure the slab's atoms are marked (s) and the layer's (l), and z is from the slab's highest atom under the layer alone. Atoms count as bonded within 1.22 times the sum of their covalent radii plus 0.1 Å, and hollows of different stacking aren't told apart. Wavenumbers are with the slab held still, so by the reduced mass the stretch of a bond to one of its atoms is too low, by up to about half where that atom is much the lighter. The layer is held still too, so the stretch of a heavy atom's bond to one of its light atoms can be several times too low. The layer's copies are spectators, and whatever the equation names is added to them. Every structure has that same count, which stay whole on the slab but are arranged anew, and its energy is taken against the layer alone, as its own search arranged it, which needn't be the lowest way. What is added can squeeze the spectators into the rest of a small cell, which can cost more than on a wide face at this coverage. Only a metal atom that is added, bare or in a complex, may bond to spectators, and not if one of its ligands is their like. Any other bond to one counts as another species, and so as another step. Whether such a layer would form, or last at a process's temperature, isn't tested here. Each reactant and product is at its lowest found, in a cell of its own with the whole layer.", "the_layer_alone_in_rev-vdW-DF2": {"copies_by_their_bonds": {"C to 3 Ru": 4, "C to 2 Ru": 2}}, "search": "The learned potential PET-MAD began 18 scans and 40 guesses with the bonds half made, tried tops in 64 further arrangements of the spectators, and refined the lowest. DFT tried 3 of its lowest paths, and a lower one may exist. Moves between sites, of the spectators too, are taken to be faster than the step.", "known_errors": ["Against 15 barriers of small molecules on Ru, Rh, Ir and NiAl, derived from measurements (three are those of functionals that match molecular beams, one of them RPBE), the mean absolute error was 0.41 eV (46% of the mean size) in rev-vdW-DF2, 0.50 (55%) in r²SCAN+rVV10, 0.35 (39%) in optB88-vdW and 0.16 (18%) in RPBE. On average rev-vdW-DF2 put the 7 from the gas 0.56 eV (77%) too low, the 5 splittings on the surface 0.29 eV (31%) too low and the 3 recombinations 0.28 eV (22%) too high. In rev-vdW-DF2, 29 differences between them of over 0.2 eV (0.87 on average) were 58% off, and 86% had the right sign. So rev-vdW-DF2 missed our pass mark (0.2 eV and 25%, with differences under 50% off and 85% right in sign). RPBE met it. Trends between faces are barely tested. No measured case had a halogen, a precursor or a large ligand, or was on Mo or a silicide.", "That check is of clean faces. Among spectators only two values were checked, water's binding among O on Ru and CO's barrier to burning among O on Rh (with 0.44 of a layer, against the measured 0.5), and the mean absolute error was 0.18 eV (20% of the mean size) in rev-vdW-DF2, 0.33 (37%) in r²SCAN+rVV10, 0.18 (21%) in optB88-vdW and 0.27 (30%) in RPBE. These are too few for a pass.", "A lower arrangement may exist. A fragment that is no step's reactant has seldom had such a start.", "Of 161 random states and tops on covered faces, a search twice as long from another seed found one lower by over 0.1 eV for 29 (18%), by 1.12 eV at most, and only a higher one for 25. It found one for 1 of the 2 that had none.", "In 14 random cases with no spin in the narrower cells, VASP's r²SCAN+rVV10 gave the saddles' heights over their two ends within 0.008 eV of this program's on average (1.0% of their mean size), and 0.04 eV at worst."], "outcome": "The top is a saddle that was converged on DFT's forces, with a negative curvature along its mode. DFT relaxations from its two sides gave the structures before and after it. Those could stop at 0.05 eV/Å, so either may be a shelf and no true minimum.", "top_above_the_reactants_eV": {"covered": {"rev-vdW-DF2": 0.28, "r²SCAN+rVV10": 0.36, "optB88-vdW": 0.24, "RPBE": 0.32, "range": "0.12 eV, 40% of their mean size (0.12 eV without RPBE)"}, "clean": {"rev-vdW-DF2": 0.31, "r²SCAN+rVV10": 0.4, "optB88-vdW": 0.26, "RPBE": 0.29}}, "top_above_the_free_molecule_eV": {"covered": {"rev-vdW-DF2": -0.98, "r²SCAN+rVV10": -1.04, "optB88-vdW": -1.11, "RPBE": 0.03, "range": "1.14 eV, 144% of their mean size (0.13 eV without RPBE)", "signs": "too near zero to tell"}, "clean": {"rev-vdW-DF2": -1.43, "r²SCAN+rVV10": -1.51, "optB88-vdW": -1.41, "RPBE": -0.49}}, "top_above_the_products_eV": {"covered": {"rev-vdW-DF2": 1.89, "r²SCAN+rVV10": 1.96, "optB88-vdW": 2.01, "RPBE": 2.07, "range": "0.18 eV, 9% of their mean size (0.12 eV without RPBE)"}, "clean": {"rev-vdW-DF2": 1.96, "r²SCAN+rVV10": 2.16, "optB88-vdW": 1.94, "RPBE": 1.89}}, "reaction_energy_eV": {"covered": {"rev-vdW-DF2": -1.62, "r²SCAN+rVV10": -1.6, "optB88-vdW": -1.77, "RPBE": -1.75, "range": "0.17 eV, 10% of their mean size (0.17 eV without RPBE)", "signs": "agree"}, "clean": {"rev-vdW-DF2": -1.65, "r²SCAN+rVV10": -1.76, "optB88-vdW": -1.67, "RPBE": -1.59}}, "rise_of_the_top_from_the_clean_face_eV": {"rev-vdW-DF2": 0.44, "r²SCAN+rVV10": 0.47, "optB88-vdW": 0.3, "RPBE": 0.52, "range": "0.22 eV, 51% of their mean size (0.17 eV without RPBE)", "signs": "agree"}, "rates": {"about": "By transition-state theory, at kT/h over the highest in free energy of the top and the two sides, with no tunnelling, diffusion or count of equivalent paths. Where two fragments meet, a constant is per site, and is to be multiplied by both coverages. The adsorbate's atoms vibrate harmonically on a rigid slab, with imaginary modes and those under 50 cm⁻¹ raised to that, which understates the entropy of what is loosely bound. They leave out the layer's own vibrations and the entropy of its arrangements.", "°C": [200, 300, 400], "forward": {"rev-vdW-DF2_zero_point_change_to_the_top_eV": -0.1, "rev-vdW-DF2_prefactor_over_the_top_at_300_°C_per_s": "7.1e+12", "log10_rate_constant_per_s": {"rev-vdW-DF2": [10.9, 11.3, 11.6], "r²SCAN+rVV10": [10.0, 10.5, 10.9], "optB88-vdW": [11.3, 11.6, 11.8], "RPBE": [10.5, 10.9, 11.3], "range": [1.3, 1.1, 0.9], "range_without_RPBE": [1.3, 1.1, 0.9]}}, "backward": {"rev-vdW-DF2_zero_point_change_to_the_top_eV": 0.01, "rev-vdW-DF2_prefactor_over_the_top_at_300_°C_per_s": "6.5e+12", "log10_rate_constant_per_s": {"rev-vdW-DF2": [-7.5, -4.0, -1.5], "r²SCAN+rVV10": [-8.2, -4.6, -2.0], "optB88-vdW": [-8.8, -5.0, -2.4], "RPBE": [-9.4, -5.5, -2.8], "range": [1.9, 1.5, 1.3], "range_without_RPBE": [1.3, 1.0, 0.9]}}, "from_the_gas": {"about": "Of an ideal gas that is trapped at every collision, and then either leaves or takes this step, on 15 sites a nm². It assumes a free way to where the path begins, which may be a ready hole in the layer, so the real chance may be orders of magnitude lower.", "collisions_per_site_and_s_at_10_Pa": [14000.0, 13000.0, 12000.0], "log10_chance_per_collision_if_the_way_in_is_free": {"rev-vdW-DF2": [0.0, 0.0, 0.0], "r²SCAN+rVV10": [0.0, 0.0, 0.0], "optB88-vdW": [0.0, 0.0, 0.0], "RPBE": [-4.9, -4.8, -4.6], "range": [4.9, 4.8, 4.6], "range_without_RPBE": [0.0, 0.0, 0.0]}}}, "in_rev-vdW-DF2": {"apart": {"N2H4*": "N to 1 Ru (×2)", "NH2*": "N to 2 Ru"}, "along_the_path": {"before": {"eV_against_the_top_on_the_structures_mesh": -0.23, "parting_N1–N4_Å": 1.49, "bonded": "N to 1 Ru (×2)"}, "top": {"eV_against_the_top_on_the_structures_mesh": 0.0, "parting_N1–N4_Å": 1.8, "bonded": "N to 1 Ru (×2)"}, "after": {"eV_against_the_top_on_the_structures_mesh": -1.17, "parting_N1–N4_Å": 2.66, "bonded": "N to 1 Ru; N to 2 Ru"}}, "at_the_top": {"bonds_to_the_slab_Å": {"N1–Ru(s)": [2.06], "N4–Ru(s)": [2.06]}, "own_bonds_Å": {"N1–H2": 1.03, "N1–H3": 1.03, "N1–N4": 1.8, "N4–H5": 1.03, "N4–H6": 1.03}, "bader_charge_e": -0.08, "bader_charges_e": {"N1": -0.76, "H2": 0.36, "H3": 0.36, "N4": -0.77, "H5": 0.38, "H6": 0.36}, "work_function_eV": {"the_layer_alone": 3.84, "with_it": 3.46}, "wavenumbers_cm-1": "449i 181 215 226 414 421 553 563 829 909 925 940 1445 1473 3284 3293 3389 3393", "to_the_nearest_spectators_Å": ["H5–H(l) 1.99", "H2–H(l) 2.11", "H3–H(l) 2.31"], "structure_Å": "N1 0.00 0.00 2.05; H2 0.82 0.16 2.65; H3 -0.66 -0.60 2.56; N4 -0.83 1.60 2.04; H5 -1.68 1.46 2.60; H6 -0.18 2.19 2.56; Ru(s) 0.25 -0.35 0.03; Ru(s) -1.06 1.95 0.02; H(l) -3.66 1.26 2.65; H(l) 2.15 1.72 2.09; H(l) -2.93 -0.68 2.10"}}, "doubts": ["The barrier to getting through the layer from the gas has no estimate here, and may be what limits this step."], "run_times": ["a search for a fragment's layers with the learned potential PET-MAD (120 atoms): 2,572 s on 16 vCPUs (AMD EPYC).", "anneals by molecular dynamics, and relaxations with a learned potential, and not DFT (88 atoms): 100 s on one shared H100.", "relaxations with a learned potential, and not DFT (88 atoms): 2 s on one shared H100.", "rev-vdW-DF2 relaxation of a slab in our DFT code, 4 runs (88 atoms): 51 to 123 s each on 16 vCPUs (AMD EPYC).", "rev-vdW-DF2 single point on a slab in our DFT code, with a search for lower electronic states, 3 runs (88 to 94 atoms): 33 to 488 s each on 16 vCPUs (AMD EPYC, Intel Xeon).", "a search for a fragment's poses with the learned potential PET-MAD (70 atoms): 143 s on 16 vCPUs (AMD EPYC).", "a search for a step's saddles with the learned potential PET-MAD, 2 runs (70 to 94 atoms): 854 to 919 s each on 16 vCPUs (AMD EPYC, Intel Xeon).", "a search for a fragment's poses among spectators with the learned potential PET-MAD (94 atoms): 362 s on 16 vCPUs (AMD EPYC).", "rev-vdW-DF2 search for a saddle and its ends in our DFT code, with the learned potential PET-MAD choosing the steps (94 atoms): 896 s on 16 vCPUs (AMD EPYC).", "r²SCAN+rVV10 single point on a slab in our DFT code, with a search for lower electronic states, 2 runs (88 to 94 atoms): 124 to 210 s each on 16 vCPUs (AMD EPYC, Intel Xeon).", "optB88-vdW single point on a slab in our DFT code, with a search for lower electronic states, 2 runs (88 to 94 atoms): 43 to 79 s each on 16 vCPUs (AMD EPYC).", "RPBE single point on a slab in our DFT code, with a search for lower electronic states, 2 runs (88 to 94 atoms): 45 to 75 s each on 16 vCPUs (AMD EPYC, Intel Xeon).", "rev-vdW-DF2 force constants of an adsorbate by finite differences in our DFT code (94 atoms): 1,341 s on 16 vCPUs (Intel Xeon)."]}